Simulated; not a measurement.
{"formula": "CaTa2O6", "space_group": "Pnma", "property": "relaxed structure and ground state", "method": {"name": "r²SCANh", "program": "dft", "in_general": "The crystal is relaxed with density functional theory in a plane-wave PAW code, using r²SCANh, a hybrid of r²SCAN with a tenth of exact exchange, with spin. DFT starts from a learned potential's guess (PET-MAD or PET-OMat) where that lies near the starting structure, and from the starting structure too where the guess goes far. A few collinear magnetic orders are tried wherever a moment survives, and the relaxation keeps the starting symmetry unless such an order lowers it. All this is at 0 K, for perfectly ordered crystals, without zero-point energy, spin–orbit coupling, a Hubbard U or long-range dispersion forces. Here r²SCAN relaxes each crystal first and searches its magnetic orders. r²SCANh then relaxes it again on a coarser k-mesh, and its energy is corrected to the usual mesh by the change that r²SCAN shows between the two. That leaves an error of about 2 meV per atom in an insulator, and up to 20 in a metal. Where both functionals give a crystal no moments and a gap of over 0.15 eV, and r²SCAN shows that the coarser mesh displaces its structure, that is corrected in the same way."}, "values": {"volume_Å3_per_atom": 12.34, "density_g_per_cm3": 7.45, "formation_energy_eV_per_atom": -3.304, "band_gap_eV": 4.96, "least_direct_gap_eV": 4.96, "magnetic_order": "none"}, "structure": {"cell": {"a": 11.071, "b": 7.491, "c": 5.356}, "sites": [["Ca", "4c", 0.0417, 0.25, 0.0416], ["Ta", "8d", 0.1411, 0.5056, 0.5379], ["O", "4c", 0.1447, 0.25, 0.4481], ["O", "4c", 0.3779, 0.25, 0.1623], ["O", "8d", 0.0239, 0.5404, 0.2716], ["O", "8d", 0.2125, 0.0608, 0.8698]], "relaxed_in": "r²SCANh", "starting_structure": "a measured one from the Crystallography Open Database", "before_relaxation": {"space_group": "Pnma", "cell": {"a": 11.068, "b": 7.505, "c": 5.378}, "sites": [["Ca", "4c", 0.042, 0.25, 0.04], ["Ta", "8d", 0.1412, 0.5056, 0.5376], ["O", "4c", 0.146, 0.25, 0.467], ["O", "4c", 0.378, 0.25, 0.162], ["O", "8d", 0.024, 0.535, 0.275], ["O", "8d", 0.213, 0.049, 0.883]]}}, "measured": ["Measured at an unlisted temperature: a = 11.068 Å, b = 7.505 Å and c = 5.378 Å (Acta Chemica Scandinavica, 1963; COD 9012587). The relaxed volume is 0.6% smaller. In the measured cell, the relaxed fractional coordinates put every atom within 0.12 Å of its measured place."], "notes_on_the_results": {"notes": ["Relaxed CaTa₂O₆: space group Pnma, 36 atoms in the primitive cell, 12.34 Å³ per atom, 7.45 g/cm³", "Neighbours: Ca has 8 O at 2.41 to 2.54 Å. Ta has 6 O at 1.90 to 2.12 Å [TaO₆ octahedron, uneven bonds, angles 78 to 101°]. O1 has 2 Ta at 1.97 Å (152° apart) and 1 Ca at 2.46 Å. O2 has 2 Ta at 1.96 Å (138° apart) and 1 Ca at 2.41 Å. O3 has 2 Ta at 1.95 and 2.12 Å (102° apart) and 2 Ca at 2.41 and 2.51 Å. O4 has 2 Ta at 1.90 and 2.01 Å (135° apart) and 1 Ca at 2.54 Å. The shortest Ta–Ta distance is 3.15 Å, Ca–Ta 3.46 Å and Ca–Ca 3.88 Å.", "Formation energy: −3.304 eV per atom, from fcc Ca (space group Fm-3m), bcc Ta (space group Im-3m) and O₂ molecules.", "Magnetism: no moments.", "r²SCAN had relaxed the crystal to 12.40 Å³ per atom.", "Band gap (r²SCANh): 4.96 eV, direct, at Γ. The valence bands are as high at a point near k = (0, 0.25, 0), to within 0.01 eV. On this structure r²SCAN's gap is 4.11 eV, and direct. Here k is in the reciprocal axes of the conventional cell."]}, "run_times": {"this_calculation": ["The learned potential PET-MAD, first guess at the structure, which DFT may not use (36 atoms): 13 s on 4 vCPUs (AMD EPYC).", "r²SCAN single point, 3 runs (36 atoms): from 11 s (8 k-points) to 78 s (24 k-points, spin-polarised) on 4 vCPUs (Intel Xeon), summing to 2.0 min.", "r²SCAN single point (36 atoms, 96 k-points): 16 s on 16 vCPUs (Intel Xeon).", "r²SCAN relaxation (36 atoms, 24 k-points, 5 steps): 1.9 min on 4 vCPUs (Intel Xeon Platinum 8488C).", "r²SCANh relaxation (36 atoms, 8 k-points, 4 steps): 2.1 min on 16 vCPUs (AMD EPYC).", "r²SCAN single point with band energies, 2 runs (36 atoms, 24 k-points): 10 s (bands at 11 k-points) and 13 s (bands at 57 k-points) on 16 vCPUs.", "r²SCANh single point with band energies (36 atoms, 18 k-points, bands at 1 k-point): 2.6 min on 16 vCPUs (Intel Xeon).", "Together these used 1.7 vCPU-hours."]}}